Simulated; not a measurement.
{"formula": "Mg3Ag3Au2", "space_group": "Pmmm", "property": "relaxed structure and formation energy", "method": {"name": "r²SCAN", "program": "dft", "known_error": "On alloys and other crystals with few anions or none in our tests, it missed measured formation enthalpies by 0.05 eV per atom and volumes by 1.5% on average. Its competing phases and elements may have used any of our builds. Put on one zero, their energies agreed within 0.13 meV per atom in nine of ten, but about one magnetic run in fifty ended in another state."}, "notes": ["A learned potential took the relaxation's first steps, and DFT finished it. No distortion of lower symmetry was looked for, except any that an order of spins or orbitals brings, so the crystal may be unstable against one.", "The values with spin–orbit coupling rest on a further run, with no atom moved. All the others leave it out.", "The hull is built from a list of measured and predicted phases of these elements, in the same method. Most of those were relaxed by a learned potential and then loosely by DFT, which in a few left the potential's cell as it was.", "In our tests the cohesive energies of 22 transition metals missed by 0.4 eV per atom on average, and a compound carries its elements' errors in proportion.", "The states at the Fermi level are averaged over about 0.1 eV.", "A label such as Mg1 counts that element's sites, in the structure's order.", "The formation energy is relative to hcp Mg, fcc Ag and fcc Au.", "Our list of phases has no other structure of this formula, so none was compared."], "structure": {"cell": {"a": 4.488, "b": 4.537, "c": 6.897}, "sites": [["Mg", "1a", 0, 0, 0], ["Mg", "1c", 0, 0, 0.5], ["Mg", "1f", 0.5, 0.5, 0], ["Ag", "1h", 0.5, 0.5, 0.5], ["Ag", "2r", 0, 0.5, 0.247], ["Au", "2s", 0.5, 0, 0.2425]], "relaxed_in": "r²SCAN", "before_relaxation": {"source": "a calculated one from the Alexandria database", "space_group": "Pmmm", "cell": {"a": 4.52, "b": 4.569, "c": 6.987}, "sites": [["Mg", "1a", 0, 0, 0], ["Mg", "1c", 0, 0, 0.5], ["Mg", "1f", 0.5, 0.5, 0], ["Ag", "1h", 0.5, 0.5, 0.5], ["Ag", "2r", 0, 0.5, 0.2458], ["Au", "2s", 0.5, 0, 0.2423]]}}, "values": {"formation_energy_eV_per_atom": -0.328, "energy_above_hull_meV_per_atom": 43, "cohesive_energy_eV_per_atom": 2.9, "band_gap_eV": 0.0, "states_at_fermi_level_per_eV_per_atom": 0.27, "unenhanced_sommerfeld_coefficient_mJ_per_K2_per_mol_of_atoms": 0.63, "density_g_per_cm3": 9.35, "volume_Å3_per_atom": 17.55, "magnetic_order": "none", "formation_energy_with_spin_orbit_eV_per_atom": -0.331, "band_gap_with_spin_orbit_eV": 0.0, "states_at_fermi_level_with_spin_orbit_per_eV_per_atom": 0.27, "dimensions_of_bonding": 3, "is_polar": false, "nearest_neighbours_Å": {"Mg–Au": 2.8, "Mg–Ag": 2.82, "Ag–Ag": 2.84}, "neighbours": {"Mg1": "4 Au at 2.80 Å, 4 Ag at 2.84 Å and 4 Mg at 3.19 Å", "Mg2": "4 Au at 2.86 Å and 8 Ag (4 at 2.86 and 4 at 3.19 Å)", "Mg3": "4 Ag at 2.82 Å, 4 Au at 2.82 Å and 4 Mg at 3.19 Å", "Ag1": "4 Ag at 2.84 Å, 4 Au at 2.88 Å and 4 Mg at 3.19 Å", "Ag2": "6 Mg (2 at 2.82, 2 at 2.84 and 2 at 2.86 Å), 2 Ag at 2.84 Å and 4 Au at 3.19 Å", "Au": "6 Mg (2 at 2.80, 2 at 2.82 and 2 at 2.86 Å) and 6 Ag (2 at 2.88 and 4 at 3.19 Å)"}, "shortest_distances_of_other_pairs_Å": {"Au–Au": 3.35}, "lowest_mixture_of_other_formulas": [{"formula": "Mg3Ag13", "space_group": "P4mm", "share_of_atoms": 0.4, "formation_energy_eV_per_atom": -0.098, "structure_is_by_analogy": true}, {"formula": "MgAu", "space_group": "Pm-3m", "share_of_atoms": 0.3, "formation_energy_eV_per_atom": -0.61, "structure_is_from": "the Materials Project"}, {"formula": "Mg3AgAu2", "space_group": "P-3m1", "share_of_atoms": 0.3, "formation_energy_eV_per_atom": -0.493, "structure_is_from": "Alexandria"}], "energy_above_that_mixture_meV_per_atom": 43}, "notes_on_the_results": {"notes": ["No lower state came from starting with parallel spins."]}, "run_times": {"relaxation_and_ground_state": ["The learned potential PET-MAD, first guess at the structure, which DFT may not use (8 atoms): 10 s on 4 vCPUs (Intel Xeon).", "r²SCAN single point, 5 runs (8 atoms): from 10 s (240 k-points, light settings) to 24 s (640 k-points) on 4 vCPUs (AMD EPYC), summing to 83 s.", "r²SCAN relaxation, 2 runs (8 atoms): 9 s (280 k-points, 6 steps) and 26 s (640 k-points, 11 steps) on 16 vCPUs (AMD EPYC).", "r²SCAN single point with band energies (8 atoms, 288 k-points, bands at 282 k-points): 10 s on 16 vCPUs (AMD EPYC).", "r²SCAN single point with density of states (8 atoms, 245 k-points, 1,960-point k-mesh for the density of states): 8 s on 16 vCPUs (AMD EPYC).", "r²SCAN+SOC single point with density of states (8 atoms, 245 k-points, 1,960-point k-mesh for the density of states): 36 s on 16 vCPUs (AMD EPYC).", "Together these used 30 vCPU-minutes."]}}